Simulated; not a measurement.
{"formula": "BaRuO3", "space_group": "R-3m", "property": "the optical frequencies, with the atoms that move in each", "method": {"name": "lattice dynamics at Γ, starting from the crystal as relaxed in HSE06+D3", "program": "our DFT code", "as_run": ["Our DFT code calculated the vibrations at Γ by perturbation theory in HSE06+D3, for the relaxed crystal, in its magnetic order. The force constants come from a coarser k-mesh than usual, on which soft polar vibrations come out too soft."], "in_general": "The harmonic frequencies at the zone centre of the primitive cell are calculated in the ground state's own method and magnetic order, for a metal or an insulator. They leave out the longitudinal shift, anharmonicity and the rest of the zone, so they can't show that a crystal is stable. Against 15 or more crystals' measurements, r²SCAN's and HSE06's highest frequency was typically 2 or 3% off, more if soft. Our DFT code gives the force constants, or VASP the forces on displaced atoms, from which our own scripts take them. The scripts impose the crystal's symmetry and the acoustic sum rule, and find the modes."}, "notes": ["Our DFT code calculated the vibrations at Γ by perturbation theory in HSE06+D3, for the relaxed crystal, in its magnetic order. The force constants come from a coarser k-mesh than usual, on which soft polar vibrations come out too soft."], "caution": "Some of these results are doubtful; see the notes after them.", "values": {"lowest_optical_vibration_at_Γ_in_cm⁻¹": null, "highest_vibration_at_Γ_without_the_longitudinal_shift_in_cm⁻¹": null}, "structure": {"cell": {"a": 5.688, "c": 21.329}, "sites": [["Ba", "3a", 0, 0, 0], ["Ba", "6c", 0, 0, 0.2181], ["Ru", "3b", 0, 0, 0.5], ["Ru", "6c", 0, 0, 0.3843], ["O", "9e", 0.5, 0, 0], ["O", "18h", 0.1573, 0.8427, 0.5606]], "relaxed_in": "HSE06+D3", "starting_structure": "a calculated one from the Materials Project"}, "notes_on_the_results": {"notes": ["This tool's values are printed only as calculated, and are too unsure to count as results. It has a soft vibration that may be polar, which may need a finer k-mesh than is used for a cell of this size.", "Optical vibrations at Γ in cm⁻¹, each with the element that has the largest share of its kinetic energy: 57 (×2, 60% O), 81 (53% Ba), 87 (100% Ba), 89 (97% Ba), 102 (×2, 97% Ba), 114 (×2, 69% Ba), 132 (×2, 65% Ba), 182 (100% O), 194 (100% O), 213 (×2, 52% Ru), 241 (×2, 50% Ru), 278 (69% Ru), 310 (83% Ru), 320 (×2, 69% O), 320 (87% O), 322 (100% O), 326 (×2, 79% O), 361 (×2, 96% O), 438 (×2, 89% O), 447 (75% O), 477 (×2, 95% O), 507 (88% O), 549 (×2, 86% O), 585 (×2, 90% O), 609 (78% O), 617 (×2, 94% O), 680 (96% O), 732 (96% O). In a polar crystal these are the transverse frequencies.", "Each element's frequency in cm⁻¹, if one of its atoms moved in every primitive cell, all in step, with the other atoms held, as a root mean square over sites and directions: Ba 98, Ru 307 and O 440. The root mean square of all the frequencies at Γ, with the three acoustic ones as zero, is 370 cm⁻¹."]}, "run_times": {"this_calculation": ["Our DFT code, HSE06+D3 DFPT Γ-point phonons with their ground state (15 atoms, 25 k-points, spin-polarised): 50 min on 16 vCPUs (AMD EPYC)."]}}